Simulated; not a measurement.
{"formula": "Sm2OS2", "space_group": "P2_1/c", "property": "orbital make-up of the electronic states", "method": {"name": "r²SCAN, with Löwdin's projections of the states", "program": "our DFT code", "known_error": "In our tests on 61 crystals, our DFT code and VASP agreed within 0.05 eV on a centre and 1 point on a share nine times in ten, but another choice of orbitals often changes a share by 10 to 60% of itself, and typically moves a centre by 0.1 eV, or by 0.3 for an early metal's d and 0.7 for a metal's p."}, "notes": ["Our DFT code projects the states on free atoms' orbitals, made orthogonal by Löwdin's method, and our own script averages over energy, so counts and shares are approximate.", "A shell's centre is the mean energy of the middle 80% of its filled states, over all its element's atoms, and its marks are the means around their 10% and 90% points. Its count includes its share of the bonds, so a formally empty shell has one too.", "What a shell has below the lowest energy that is counted, as in the 2s bands of N, O and F, is left out, so its count can be short.", "Energies are from the valence-band top, and states are counted down to −12 eV. A shell may have gaps between its marks, so its centre is a mean and needn't be a level. Weight in a distant band can pull a mark far out, and the centre too.", "The shares of the highest filled and the lowest empty state are means over any states that are degenerate with them. Those within 0.3 eV can differ, since a flatter band nearby can outweigh that state.", "The rest of the states lies in shells that aren't named, such as most elements' outer s, or in no orbital, as between the atoms. Most metals' empty p shells aren't projected on, so their neighbours' counts and shares take in part of that weight.", "The d shell of Sm is wide enough to take in part of the neighbours' states, so its weight in the filled states can be too high.", "The remaining notes are on the crystal's structure and ground state.", "Sm is calculated as trivalent, with its 4f electrons held in the core, so their moment and levels are left out. Its PAW file is pslibrary's, regenerated with an added f projector that was set by agreement with VASP.", "Sm's empty 4f level may really lie below the conduction band, and narrow the gap.", "The gap in r²SCAN is usually too narrow, unless a real 4f level lies inside it."], "caution": "The crystal's structure or ground state is in some doubt; see the notes after the results.", "values": {"filled_shells": {"Sm 5d": {"electrons_per_atom": 1.6, "centre_eV": -2.93, "lower_mark_eV": -8.8, "upper_mark_eV": -1.0}, "O 2p": {"electrons_per_atom": 4.8, "centre_eV": -2.83, "lower_mark_eV": -3.8, "upper_mark_eV": -1.3}, "S 3p": {"electrons_per_atom": 4.8, "centre_eV": -1.64, "lower_mark_eV": -3.1, "upper_mark_eV": -0.5}}, "shares_within_0.3_eV_of_the_valence_band_top_percent": {"S 3p": 85, "Sm 5d": 6, "O 2p": 6, "the rest": 3}, "shares_within_0.3_eV_of_the_conduction_band_bottom_percent": {"Sm 5d": 83, "S 3p": 7, "O 2p": 2, "the rest": 8}, "shares_of_the_highest_filled_state_percent": {"S 3p": 86, "O 2p": 7, "Sm 5d": 6, "the rest": 2}, "shares_of_the_lowest_empty_state_percent": {"Sm 5d": 87, "S 3p": 5, "O 2p": 2, "the rest": 6}}, "structure": {"cell": {"a": 8.442, "b": 7.071, "c": 6.998, "beta": 99.01}, "sites": [["Sm", "4e", 0.079, 0.1389, 0.3173], ["Sm", "4e", 0.362, 0.5549, 0.249], ["O", "4e", 0.117, 0.0875, 0.6493], ["S", "4e", 0.1777, 0.6401, 0.5681], ["S", "4e", 0.4224, 0.2237, 0.4706]], "relaxed_in": "r²SCAN", "starting_structure": "a calculated one from the Materials Project"}, "ground_state": {"method": "r²SCAN", "program": "our DFT code", "energy_above_hull_meV_per_atom": 4, "magnetic_order_without_4f_moments": "none"}, "notes_on_the_results": {"notes": ["The remaining notes are on the crystal's structure and ground state.", "Learned potentials relaxed some other structures of this formula and put them higher, and DFT didn't calculate them, so one may still be lower."]}, "run_times": {"this_property": ["Our DFT code, r²SCAN single point with density of states (20 atoms, 48 k-points, 448-point k-mesh for the density of states): 43 s on 16 vCPUs (AMD EPYC)."]}}